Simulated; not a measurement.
{"formula": "NiFe2Br8", "space_group": "C2/m", "property": "band gap", "method": {"name": "HSE06, without phonons or spin–orbit coupling", "program": "dft", "known_error": "In our tests on 44 magnetic insulators of 3d metals, HSE06 missed the measured gap, mostly an edge of absorption, by 0.7 eV on average, and was usually too wide."}, "notes": ["Whether the gap is direct is judged in the zone of the magnetic cell, which is twice as large as the crystal's primitive cell and folds its bands.", "Excitations within a partly filled d shell can absorb light far below this gap.", "The remaining notes are on the crystal's structure and ground state.", "A non-collinear magnetic order, of which none was calculated, may be lower.", "r²SCAN+U+rVV10 can choose the wrong magnetic order, or give one to a crystal that really has none."], "caution": "The crystal's structure or ground state is in some doubt; see the notes after the results.", "values": {"band_gap_eV": 2.73, "gap_type": "indirect", "least_direct_gap_eV": 2.79, "sizes_of_the_largest_moments_within_atomic_spheres_μB": {"Fe": 3.89, "Ni": 1.62, "Br": 0.18}}, "structure": {"cell": {"a": 13.179, "b": 7.82, "c": 6.231, "beta": 92.26}, "sites": [["Ni", "2a", 0, 0, 0], ["Fe", "4i", 0.1713, 0, 0.6179], ["Br", "4i", 0.1662, 0, 0.2374], ["Br", "4i", 0.3397, 0, 0.7255], ["Br", "8j", 0.0797, 0.231, 0.7682]], "relaxed_in": "r²SCAN+U+rVV10 (U = 2.4 eV on Ni and 2.5 eV on Fe)", "starting_structure": "a calculated one from the Open Quantum Materials Database"}, "ground_state": {"method": "r²SCAN+U+rVV10", "program": "dft", "energy_above_hull_meV_per_atom": 59, "band_gap_eV": 2.01, "magnetic_order": "antiferromagnetic"}, "notes_on_the_results": {"notes": ["The remaining notes are on the crystal's structure and ground state.", "The crystal's relaxation moved far from the starting structure."]}, "run_times": {"this_property": ["HSE06 single point with band energies (22 atoms, 18 k-points, bands at 8 k-points, spin-polarised): 45 s on 32 vCPUs (Intel Xeon)."]}}